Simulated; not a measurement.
{"formula": "ScNbFe2", "space_group": "P4/mmm", "property": "magnetic ordering temperature, exchange couplings and magnons", "method": {"name": "r²SCAN linear response, with a classical Monte Carlo", "program": "The DFT code and UppASD 6.0.2"}, "notes": ["The spins are turned slightly, with all the electrons free to relax, and the energy is mapped on E = −Σ J e·e over pairs of unit vectors, so a positive J favours parallel spins.", "The Curie–Weiss temperature is much rougher than an ordering temperature, and can have the wrong sign where couplings compete.", "A coupling's neighbours are the number of such pairs that an atom of its first site has, on average.", "The remaining notes are on the crystal's structure and ground state.", "r²SCAN puts the magnetic metals Cr, Fe and Co too low in energy beside many of their compounds, so one that has been made can seem unstable, most of all where that element is among its competing phases.", "r²SCAN can give a metal moments that are too large, or that the real one lacks, and can choose the wrong order."], "caution": "Some of these results are doubtful; see the notes after them.", "values": {"neel_temperature_K": 474, "mean_field_temperature_K": 542, "curie_weiss_temperature_K": 12, "model_keeps_the_order": true, "magnon_bandwidth_meV": 294, "fastest_magnon_speed_km_per_s": 76, "slowest_magnon_speed_km_per_s": 55, "mean_spins_by_hirshfeld_partitioning_μB": {"Fe": 1.28}, "chief_couplings": [{"pair": "Fe–Fe", "distance_Å": 2.83, "neighbours": 1, "spins": "opposed", "J_meV": 7.5}, {"pair": "Fe–Fe", "distance_Å": 3.1, "neighbours": 4, "spins": "parallel", "J_meV": 11.8}, {"pair": "Fe–Fe", "distance_Å": 3.37, "neighbours": 1, "spins": "opposed", "J_meV": -5.1}, {"pair": "Fe–Fe", "distance_Å": 4.2, "neighbours": 4, "spins": "opposed", "J_meV": -8.3}, {"pair": "Fe–Fe", "distance_Å": 4.38, "neighbours": 4, "spins": "parallel", "J_meV": -2.6}, {"pair": "Fe–Fe", "distance_Å": 5.22, "neighbours": 4, "spins": "opposed", "J_meV": -6.0}, {"pair": "Fe–Fe", "distance_Å": 6.2, "neighbours": 4, "spins": "parallel", "J_meV": 6.7}, {"pair": "Fe–Fe", "distance_Å": 6.2, "neighbours": 2, "spins": "parallel", "J_meV": 3.5}]}, "structure": {"cell": {"a": 3.098, "c": 6.208}, "sites": [["Sc", "1a", 0, 0, 0], ["Nb", "1b", 0, 0, 0.5], ["Fe", "2h", 0.5, 0.5, 0.2717]], "relaxed_in": "r²SCAN", "starting_structure": "a calculated one from the Alexandria database"}, "ground_state": {"method": "r²SCAN", "program": "dft", "energy_above_hull_meV_per_atom": 160, "magnetic_order": "antiferromagnetic"}, "notes_on_the_results": {"notes": ["In this calculation it is a metal. The spins of Fe are given the atoms' own moments, by Hirshfeld's partitioning, since the DFT code's figure for the moment that turns with each is much smaller, or of the other sign. The magnons depend on that choice, and are rough.", "All of one atom's couplings add up to: Fe +140 meV. In such a sum each counts as positive where it favours this order. The model fades them out between 12 and 24 Å, and each sum is of the faded ones, though the chief couplings are given whole. In the model, parallel spins lie 68 meV per spin above this order, with the structure held.", "In the model this order is stable against every small turn, so no spiral, canting or other order lies lower.", "The magnons are from linear spin-wave theory without anisotropy. The higher magnons would be broadened by the electrons' spin flips.", "The response is on a k-mesh of 1,600 points, with a smearing of 0.1 eV.", "A metal's distant couplings converge slowly. In our test on 142 metals of up to 16 atoms, by the force theorem, a k-mesh 1.5 times as fine, with the couplings faded out by 36 Å, changed the mean-field temperature by a median 1%. It changed those stiffnesses and magnon speeds that we would give as values by a median 3%, and one in ten by over 14%, and it reversed the order's stability against small turns in 9 of the metals."]}, "run_times": {"this_property": ["r²SCAN single point (4 atoms, 216 k-points, spin-polarised, light settings): 7 s on 4 vCPUs (AMD EPYC).", "r²SCAN single point with exchange couplings (4 atoms, 1,600 k-points, spin-polarised): 19 min on 4 vCPUs (Intel Xeon).", "UppASD, classical Heisenberg Monte Carlo temperature scan with the model's ground state and spin waves (2 spins and 1,926 couplings per cell, supercells of some thousands of spins): 7.1 min on 4 vCPUs (Intel Xeon).", "Together these used 1.8 vCPU-hours."]}}